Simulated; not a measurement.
{"material": "amorphous Si₅₈N₂₆H₁₀O₆ at 2.644 g/cm³", "family": "covalent amorphous films", "design": {"base": "Si", "second": "O", "second_percent": 6, "third": "N", "third_percent": 26, "fourth": "H", "fourth_percent": 10, "packing": 103}, "nominal_atomic_percent": {"H": 10.0, "N": 26.0, "O": 6.0, "Si": 58.0}, "method": "One cell of this glass, which learned potentials quenched from the melt and DFT then relaxed. One cell's values scatter about the glass's. Springs hindered gas molecules from forming while it was hot, and O from bonding to C or H. The density is an input. So fast a quench leaves far more dangling bonds than a real film has, and the composition may really crystallise or unmix. VASP then calculated the cells in r²SCAN+rVV10 at one k-point, without spin. A cell counts as relaxed if no force is over 0.15 eV/Å. A learned potential proposes how the ions follow a strain or a field, and directions in which it slides are pinned. That can leave one cell's modulus a fifth too high. The moduli are Voigt's averages, an upper bound. Neighbours are counted within 0.4 Å of the sum of their covalent radii but not across four-membered rings, and their means are over the atoms other than hydrogen. The mean bond length averages each kind of bond's median, and leaves out bonds to hydrogen. The formation energy is from the elements' crystals and molecules, whose runs had their own cutoff and k-meshes, with no correction. The electrons' responses are plain r²SCAN's. The spectrum is of independent electrons on a finer mesh, with the empty bands raised by HSE06's shift. The index is at 633 nm, from ε∞ in a finite field, with that spectrum's dispersion. A defect's absorption can pull a cell's index below √ε∞.", "check_against_measurements": {"summary": "Against measurements on deposited films, at their measured densities, this method's mean error, and its root-mean-square error in a change, were: Young's modulus 15% high and 31% (9 cases, and 4 with no value); index 31% high and 76% (10 cases, and 7 with no value); dielectric constant κ 4% low and 23% (13 cases, and 1 with no value). Over amorphous materials of all sorts, they were 1% high and 2% for 50 bond lengths, and 1% high and 13% for 53 coordination numbers. The index did no better than predicting no change. No formation energy or thermal conductivity was compared.", "properties": {"Young's modulus": {"bar": "missed, with an error in a change of 31%, against a bar of 22% and 143% for predicting no change", "least_change_taken_as_resolved": "37%"}, "dielectric constant κ": {"bar": "missed, with an error in a change of 23%, against a bar of 15% and 40% for predicting no change", "least_change_taken_as_resolved": "27%"}, "mean bond length": {"bar": "missed, with an error in a change of 2.7% among films, against a bar of 2% and 22% for predicting no change", "least_change_taken_as_resolved": "4%"}, "mean coordination number": {"bar": "missed, with an error in a change of 13% (15% among films), against a bar of 10% and 69% for predicting no change", "least_change_taken_as_resolved": "17%"}}, "failed": {"refractive index": "an error in a change of 76%, against a bar of 3.5% and 18% for predicting no change"}}, "atoms_in_the_cell": {"H": 11, "N": 29, "O": 6, "Si": 64}, "density_g_per_cm3": 2.644, "youngs_modulus_gpa": 137.673, "mean_coordination": 3.606, "mean_bond_length_angstrom": 1.996, "formation_energy_ev_per_atom": -0.544, "pressure_gpa": 4.363, "bulk_modulus_gpa": 106.571, "shear_modulus_gpa": 53.582, "hse06_gap_between_levels_at_gamma_ev": 0.303, "failures": ["It gave no response to a field. The electrons didn't reach self-consistency."], "structure_from_the_learned_potential": {"cubic_cell_side_angstrom": 11.322, "positions_angstrom": {"H": [[6.993, 2.648, 0.514], [1.748, 2.179, 1.325], [3.878, 2.421, 10.808], [1.143, 11.206, 2.839], [3.023, 4.096, 5.079], [3.07, 9.755, 8.213], [10.97, 2.13, 3.777], [2.482, 8.64, 11.165], [9.677, 8.832, 8.927], [4.169, 0.507, 0.23], [1.078, 10.396, 6.095]], "N": [[4.576, 5.153, 8.354], [3.443, 4.102, 1.489], [1.971, 6.307, 1.015], [0.041, 4.491, 0.568], [2.237, 6.58, 8.215], [9.573, 6.651, 5.116], [3.083, 6.123, 3.568], [10.798, 3.333, 6.219], [0.401, 6.598, 10.183], [1.49, 10.946, 3.758], [2.528, 4.578, 10.176], [4.34, 9.424, 1.494], [1.605, 1.891, 5.49], [1.329, 3.951, 3.161], [11.27, 6.247, 2.907], [11.053, 5.464, 7.885], [2.066, 3.991, 7.355], [8.092, 3.949, 6.077], [4.126, 6.777, 6.169], [4.777, 6.583, 1.364], [3.506, 0.036, 5.628], [5.313, 7.767, 3.673], [5.355, 4.6, 11.02], [0.936, 5.694, 5.382], [2.895, 9.185, 7.388], [1.669, 8.592, 2.311], [0.109, 8.513, 4.517], [2.959, 8.746, 4.737], [3.289, 1.825, 3.336]], "O": [[9.246, 10.52, 10.466], [2.39, 0.453, 9.717], [2.21, 10.869, 0.994], [0.556, 10.172, 10.416], [10.473, 10.109, 1.402], [0.465, 1.255, 0.053]], "Si": [[1.286, 5.417, 11.067], [6.777, 10.443, 4.215], [9.164, 3.547, 2.548], [4.381, 1.041, 6.801], [8.137, 5.542, 1.706], [10.492, 9.709, 11.123], [0.277, 10.62, 7.306], [8.052, 0.92, 4.786], [10.615, 8.614, 7.805], [9.278, 3.217, 7.076], [3.803, 3.843, 11.143], [6.486, 3.721, 6.719], [2.856, 4.998, 8.517], [2.099, 4.953, 4.348], [2.684, 9.298, 1.139], [7.414, 8.868, 0.87], [11.04, 1.883, 9.995], [9.964, 0.16, 5.864], [8.241, 6.426, 3.979], [8.396, 1.009, 7.649], [1.555, 9.227, 3.893], [2.446, 2.947, 2.323], [7.878, 4.196, 4.382], [6.012, 1.871, 5.469], [10.678, 7.482, 11.24], [9.718, 4.757, 8.757], [11.166, 6.772, 4.537], [2.39, 2.331, 6.991], [3.887, 7.306, 4.527], [9.074, 10.184, 2.31], [6.011, 9.556, 6.328], [5.307, 7.921, 9.204], [6.283, 0.482, 2.342], [1.471, 0.054, 10.997], [7.892, 6.119, 9.189], [3.691, 9.714, 5.95], [9.062, 0.717, 9.844], [8.487, 1.202, 2.512], [8.463, 6.976, 11.294], [5.364, 8.097, 1.956], [7.958, 2.592, 10.704], [5.772, 4.169, 3.402], [9.918, 9.507, 4.516], [5.007, 2.063, 3.409], [2.491, 0.806, 4.492], [0.567, 6.836, 8.518], [0.547, 4.615, 6.679], [3.491, 7.594, 7.664], [11.263, 4.573, 2.319], [5.111, 10.775, 0.633], [3.329, 5.825, 1.896], [10.115, 3.792, 10.822], [7.035, 7.452, 7.433], [6.775, 8.177, 4.487], [5.381, 5.764, 6.865], [5.663, 5.612, 9.667], [5.875, 5.214, 1.29], [11.244, 2.005, 5.226], [9.051, 7.986, 6.146], [6.222, 9.879, 10.152], [6.654, 2.428, 8.721], [0.733, 7.267, 1.753], [1.325, 1.016, 8.52], [6.171, 0.006, 8.1]]}}, "structure_relaxed_by_dft": {"cubic_cell_side_angstrom": 11.322, "positions_angstrom": {"H": [[7.041, 2.759, 0.59], [1.69, 2.174, 1.279], [3.877, 2.41, 10.778], [1.131, 11.203, 2.832], [3.039, 4.078, 5.08], [3.147, 9.796, 8.204], [10.965, 2.103, 3.782], [2.486, 8.625, 11.153], [9.703, 8.852, 8.951], [4.122, 0.513, 0.245], [1.105, 10.418, 6.074]], "N": [[4.594, 5.176, 8.351], [3.427, 4.081, 1.475], [1.979, 6.313, 1.037], [0.082, 4.517, 0.571], [2.244, 6.597, 8.181], [9.569, 6.641, 5.13], [3.075, 6.124, 3.567], [10.832, 3.322, 6.244], [0.439, 6.642, 10.187], [1.461, 10.948, 3.764], [2.556, 4.616, 10.168], [4.338, 9.419, 1.496], [1.601, 1.882, 5.501], [1.328, 3.948, 3.153], [11.245, 6.248, 2.907], [11.06, 5.468, 7.901], [2.082, 3.994, 7.355], [8.129, 3.972, 6.074], [4.152, 6.786, 6.164], [4.779, 6.567, 1.348], [3.511, 0.049, 5.611], [5.312, 7.743, 3.656], [5.364, 4.608, 11.025], [0.937, 5.684, 5.378], [2.938, 9.219, 7.386], [1.644, 8.593, 2.315], [0.077, 8.511, 4.534], [2.944, 8.741, 4.732], [3.254, 1.807, 3.308]], "O": [[9.232, 10.539, 10.512], [2.352, 0.484, 9.729], [2.205, 10.851, 0.985], [0.539, 10.148, 10.403], [10.466, 10.124, 1.429], [0.375, 1.176, 0.095]], "Si": [[1.318, 5.446, 11.065], [6.752, 10.44, 4.072], [9.156, 3.576, 2.53], [4.372, 1.044, 6.81], [8.153, 5.607, 1.712], [10.483, 9.711, 11.155], [0.3, 10.621, 7.282], [7.988, 0.914, 4.761], [10.643, 8.622, 7.818], [9.305, 3.215, 7.074], [3.81, 3.836, 11.131], [6.529, 3.724, 6.741], [2.876, 5.018, 8.504], [2.108, 4.938, 4.349], [2.679, 9.278, 1.14], [7.425, 8.815, 0.862], [10.989, 1.856, 10.045], [9.91, 0.185, 5.913], [8.238, 6.431, 3.99], [8.386, 0.998, 7.661], [1.525, 9.228, 3.9], [2.414, 2.926, 2.289], [7.883, 4.211, 4.375], [5.991, 1.927, 5.47], [10.681, 7.489, 11.24], [9.749, 4.714, 8.789], [11.162, 6.762, 4.546], [2.365, 2.325, 7.01], [3.884, 7.305, 4.522], [9.053, 10.158, 2.336], [6.016, 9.6, 6.239], [5.356, 7.921, 9.154], [6.289, 0.537, 2.241], [1.444, 0.033, 11.004], [7.913, 6.039, 9.166], [3.704, 9.726, 5.914], [8.986, 0.713, 9.866], [8.484, 1.215, 2.507], [8.49, 6.949, 11.235], [5.37, 8.082, 1.937], [8.004, 2.644, 10.779], [5.736, 4.128, 3.401], [9.875, 9.492, 4.566], [4.971, 2.023, 3.401], [2.474, 0.805, 4.486], [0.583, 6.847, 8.519], [0.56, 4.623, 6.692], [3.511, 7.611, 7.658], [11.26, 4.573, 2.32], [5.076, 10.769, 0.587], [3.335, 5.806, 1.897], [10.165, 3.792, 10.861], [7.092, 7.401, 7.459], [6.749, 8.187, 4.499], [5.408, 5.761, 6.85], [5.69, 5.61, 9.668], [5.899, 5.202, 1.314], [11.239, 1.998, 5.238], [9.071, 7.942, 6.221], [6.224, 9.847, 10.144], [6.7, 2.446, 8.78], [0.725, 7.259, 1.754], [1.272, 1.034, 8.54], [6.159, 11.32, 8.087]]}}, "run_times": ["melt and quenches on learned NEPs in LAMMPS, and an anneal on PET-MAD-S 1.6, 6 runs (107 to 112 atoms): 3,084 to 7,433 s each on 4 vCPUs (AMD EPYC, Intel Xeon).", "r²SCAN+rVV10 relaxation in VASP, 6 runs (107 to 112 atoms): 451 to 1,254 s each on 16 vCPUs (AMD EPYC, Intel Xeon).", "r²SCAN response to a field in VASP, 3 runs (107 to 111 atoms): 1,071 to 2,158 s each on 16 vCPUs (Intel Xeon).", "a step, with no result: 9,504 s on 16 vCPUs (AMD EPYC).", "r²SCAN+rVV10 force constants in VASP, 3 runs (107 to 111 atoms): 543 to 1,383 s each on 16 vCPUs (AMD EPYC).", "r²SCAN+rVV10 elastic constants in VASP, 6 runs (107 to 112 atoms): 907 to 1,703 s each on 16 vCPUs (AMD EPYC, Intel Xeon).", "HSE06 levels in VASP, 4 runs (107 to 111 atoms): 107 to 140 s each on 16 vCPUs (AMD EPYC, Intel Xeon).", "r²SCAN optical spectrum in VASP, 4 runs (107 to 111 atoms): 459 to 592 s each on 16 vCPUs (AMD EPYC).", "r²SCAN response to a field in VASP, with no result: 7,007 s on 16 vCPUs (AMD EPYC)."]}